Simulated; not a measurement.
{"material": "amorphous As₁₃Se₈₇", "nominal_atomic_percent": {"As": 13.0, "Se": 87.0}, "how_its_cells_were_made": "A learned potential (a NEP) cooled 6 melts of about 100 atoms (starting temperature 1200 K) at 0.7 K/ps, under 0.3 GPa, and another, PET-MAD, annealed them. VASP, in r²SCAN+rVV10 without spin, then relaxed each glass's atoms and volume at 0 K. The melts were cooled under a load, which was chosen to bring six trial glasses near their measured densities. So fast a quench leaves more disorder than a real glass has, and the composition may really crystallise or unmix.", "cells": 6, "density": {"method": "The volume that VASP's r²SCAN+rVV10 gave after the learned potential's quench.", "known_error": "It was about 4% under the measured density in 32 chalcogenide glasses and films.", "g_per_cm3": 4.27}, "thermal_conductivity": {"method": "Calculated by the harmonic theory of Allen and Feldman, in r²SCAN+rVV10 without spin, by our plane-wave PAW DFT code. That relaxed each cell's atoms again at its volume, to 0.003 eV/Å, and found its force constants by perturbation theory, at 300 eV and Γ. They were interpolated to 4×4×4 wavevectors, with the long-ranged forces of the Born charges. Those forces are left out in cells 3 and 4, where the filled and empty levels at that k-point, which may be a defect's, lie within 0.5 eV, and the levels there are smeared by 0.05 eV. A mode's diffusivity sums its couplings to the others by the heat flux, and we gave that sum's delta function a Gaussian's standard deviation of 0.33 to 0.36 meV, which is four spacings of the lower half of the modes. The modes have Bose–Einstein statistics, and the structure is frozen at every temperature. Anharmonicity, the long free paths of sound waves, any electrons' heat and a film's interfaces are left out.", "known_error": "It usually reads low, and it failed its check on changes. For about 35 chalcogenide glasses and films at room temperature, it gave a median of about 0.75 of the measured value, and 0.6 to 1.15 for eight in ten. Most bulk selenides read about 0.7, as did Ge₂Sb₂Te₅, the best-measured film, while one laboratory's films and two Te-rich glasses mostly read high. It followed the changes among bulk Ge–Ga–Se glasses, but among like tellurides it did worse than assuming none. Other temperatures are unchecked, and many such glasses soften or crystallise below 600 K.", "numerical_tests": "In tests on about ten chalcogenide cells, another k-point moved the value at 300 K by up to 4%, and the recommended 500 eV by about 1% at most. Leaving out the Born charges' forces lowered it by 2 to 6%. VASP's force constants, with our own sum, gave 7% more in one cell. Twice the atoms moved GeSe₂'s by −1 ± 3%.", "cautions": ["Some of these results are doubtful; see the notes after them."], "at_300_k_w_per_m_k": 0.139, "its_standard_error_over_the_cells": 0.004, "by_cell_at_300_k_w_per_m_k": {"1": 0.135, "2": 0.155, "3": 0.13, "4": 0.144, "5": 0.132, "6": 0.135}, "thermal_diffusivity_at_300_k_mm2_per_s": 0.107, "by_temperature_w_per_m_k": {"100 K": 0.128, "150 K": 0.134, "200 K": 0.137, "250 K": 0.138, "300 K": 0.139, "400 K": 0.139, "500 K": 0.14, "600 K": 0.14}, "notes_on_the_results": {"cautions": ["In cell 4, some interpolated modes away from Γ are imaginary, and are left out."]}}, "minimum_thermal_conductivity": {"method": "Cahill and Pohl's formula, for comparison, with the speeds of sound from Voigt's averages of VASP's r²SCAN+rVV10 elastic constants. For those a learned potential proposed how the ions follow a strain.", "known_error": "It reads high. For about 35 chalcogenides, the value at 300 K was a median 1.3 times the measured one, and 1.1 to 2.1 for eight in ten. Such cells' Young's moduli average about 14% under the measured ones, so the speeds are probably a little low.", "longitudinal_and_transverse_speeds_km_per_s": [2.04, 1.08], "at_300_k_w_per_m_k": 0.24, "at_high_temperature_w_per_m_k": 0.24}, "thermodynamics": {"method": "Our harmonic sums over the same r²SCAN+rVV10 modes of our DFT code, at constant volume.", "known_error": "They weren't checked against measurements. They leave out anharmonicity, expansion, the glass transition and the configurational entropy.", "heat_capacity_j_per_g_k": {"100 K": 0.23, "150 K": 0.269, "200 K": 0.287, "250 K": 0.297, "300 K": 0.303, "400 K": 0.31, "500 K": 0.312, "600 K": 0.314}, "vibrational_entropy_at_300_k_j_per_k_and_mole_of_atoms": 44.2, "zero_point_energy_mev_per_atom": 24.6}, "vibrations": {"method": "Our sums over the same harmonic r²SCAN+rVV10 modes and Allen–Feldman diffusivities of our DFT code, with the cells pooled. A participation ratio is 1 where all atoms share a mode's energy equally.", "known_error": "They weren't checked against measurements. In four cells of various glasses, VASP's wavenumbers agreed within about 5 cm⁻¹ (root mean square). So small a cell describes the lowest band poorly, and overstates a localised mode's participation ratio.", "columns": ["per cent of the modes", "their mean diffusivity in mm²/s", "per cent of the conductivity at 300 K", "their mean participation ratio at Γ", "per cent of the infrared intensity at Γ, by the Born charges of cells 1, 2, 5 and 6"], "by_wavenumber_per_cm": {"0 to 20": [4.0, 0.394, 15.6, 0.46, 0.9], "20 to 40": [11.4, 0.247, 27.5, 0.52, 2.0], "40 to 60": [13.0, 0.169, 21.4, 0.48, 3.5], "60 to 80": [10.5, 0.127, 12.9, 0.44, 4.4], "80 to 100": [9.1, 0.098, 8.6, 0.38, 4.4], "100 to 120": [9.1, 0.071, 6.2, 0.35, 4.6], "120 to 140": [6.1, 0.035, 2.0, 0.21, 4.2], "140 to 160": [1.7, 0.009, 0.1, 0.09, 0.7], "160 to 180": [0.2, 0.004, 0.0, 0.05, 2.3], "180 to 200": [1.1, 0.004, 0.0, 0.04, 4.2], "200 to 220": [5.5, 0.016, 0.8, 0.11, 19.0], "220 to 240": [8.2, 0.023, 1.6, 0.15, 24.7], "240 to 260": [8.9, 0.022, 1.7, 0.17, 12.2], "260 to 280": [9.6, 0.016, 1.4, 0.14, 9.4], "280 to 300": [1.4, 0.003, 0.0, 0.05, 1.9], "300 to 320": [0.1, 0.0, 0.0, 0.02, 0.0], "320 to 340": [0.2, 0.001, 0.0, 0.02, 1.7]}}, "dielectric_response": {"method": "Perturbation theory in r²SCAN+rVV10 by our DFT code, on one shifted k-point, with the ions' part from the harmonic modes at Γ. One soft mode can dominate that part in a cell, so these are medians over cells 1, 2, 5 and 6.", "known_error": "These weren't checked against measurements, and defect levels in a quenched cell's gap can inflate them. In 99 chalcogenide cells the electronic constant was a median 6% above that of a method in VASP, and the static one 9%.", "electronic_dielectric_constant": 7.57, "static_dielectric_constant": 9.11, "mean_born_charges_e": {"As": 1.61, "Se": -0.24}}, "run_times": ["r²SCAN+rVV10 relaxation, perturbation theory with a field and Allen–Feldman sums in our DFT code, 4 runs (97 to 104 atoms): 974 to 3,744 s each on 16 vCPUs (AMD EPYC).", "r²SCAN+rVV10 relaxation, perturbation theory and Allen–Feldman sums in our DFT code, 2 runs (97 to 104 atoms): 816 to 1,388 s each on 16 vCPUs (AMD EPYC)."]}